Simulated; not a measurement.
{"material": "amorphous Si₈₄B₁₆ oxynitride with 74% N", "family": "silicate glasses and oxynitrides", "design": {"base": "Si", "second": "B", "second_percent": 16, "third": null, "third_percent": 0, "fourth": null, "fourth_percent": 0, "nitrogen": 74}, "nominal_atomic_percent": {"B": 6.66, "N": 43.19, "O": 15.17, "Si": 34.98}, "method": "One cell of this glass, which learned potentials quenched from the melt and DFT then relaxed. One cell's values scatter about the glass's. Springs kept the hot anions from pairing. So fast a quench leaves more disorder than a real glass has, and the composition may really crystallise or unmix. VASP then calculated the cells in r²SCAN+rVV10 at one k-point, without spin. A learned potential proposes how the ions follow a strain or a field, and directions in which it slides are pinned. That can leave one cell's modulus a fifth too high. The moduli are Voigt's averages, an upper bound. Neighbours are counted within 1.32 times the cation's usual distance to its three nearest anions, and their means are over the cations. The mean bond length averages each kind of bond's median. The formation energy is from the elements' crystals and molecules, with no correction. The electrons' responses are plain r²SCAN's. The spectrum is of independent electrons on a finer mesh, with the empty bands raised by HSE06's shift. Tauc's line is fitted where α is 30,000 to 200,000 per cm, and no gap is given where it ends well below the cells' lowest transitions. The index is at 633 nm, from ε∞ in a finite field, with that spectrum's dispersion.", "check_against_measurements": {"summary": "Against measurements on dense films and bulk glasses of oxides and oxynitrides, this method's mean error, and its root-mean-square error in a change, were: density 1% low and 5% (45 cases); Young's modulus 18% low and 21% (29 cases); index 1% high and 3% (34 cases); dielectric constant κ 3% low and 37% (76 cases); Tauc gap 13% low and 23% (31 cases, and 1 with no value). Over amorphous materials of all sorts, they were 1% high and 2% for 50 bond lengths, and 1% high and 13% for 53 coordination numbers. No formation energy or thermal conductivity was compared.", "properties": {"density": {"bar": "met", "least_change_taken_as_resolved": "12%"}, "Young's modulus": {"bar": "missed, with an error in a change of 21% (23% among films), against a bar of 11% and 64% for predicting no change", "least_change_taken_as_resolved": "26%"}, "refractive index": {"bar": "missed, with an error in a change of 4.1% among films, against a bar of 3.5% and 19% for predicting no change", "least_change_taken_as_resolved": "7%"}, "dielectric constant κ": {"bar": "missed, with an error in a change of 37% (45% among films), against a bar of 15% and 90% for predicting no change", "least_change_taken_as_resolved": "57%"}, "Tauc gap": {"bar": "missed, with an error in a change of 23%, against a bar of 9% and 39% for predicting no change", "least_change_taken_as_resolved": "26%"}, "mean bond length": {"bar": "missed, with an error in a change of 2.7% among films, against a bar of 2% and 22% for predicting no change", "least_change_taken_as_resolved": "4%"}, "mean coordination number": {"bar": "missed, with an error in a change of 13% (15% among films), against a bar of 10% and 69% for predicting no change", "least_change_taken_as_resolved": "17%"}}}, "atoms_in_the_cell": {"B": 7, "N": 45, "O": 15, "Si": 36}, "density_g_per_cm3": 2.757, "youngs_modulus_gpa": 177.615, "mean_coordination": 3.86, "mean_bond_length_angstrom": 1.682, "formation_energy_ev_per_atom": -1.389, "static_dielectric_constant": 6.765, "refractive_index": 1.883, "tauc_gap_ev": 4.528, "bulk_modulus_gpa": 118.992, "shear_modulus_gpa": 70.976, "electronic_dielectric_constant": 3.459, "hse06_gap_between_levels_at_gamma_ev": 4.245, "failures": [], "structure_from_the_learned_potential": {"cubic_cell_side_angstrom": 10.569, "positions_angstrom": {"B": [[5.81, 3.071, 0.893], [10.458, 3.24, 7.697], [8.181, 3.908, 1.113], [6.888, 4.074, 9.21], [2.283, 9.198, 6.836], [3.823, 5.644, 3.83], [3.983, 3.318, 2.684]], "N": [[5.743, 1.725, 0.35], [7.035, 5.446, 8.829], [8.776, 9.481, 5.178], [6.748, 9.785, 0.885], [9.182, 1.604, 4.149], [9.697, 6.796, 8.36], [3.86, 10.224, 4.557], [6.543, 0.373, 4.305], [4.506, 5.588, 10.255], [3.236, 3.859, 6.78], [1.75, 0.752, 2.627], [5.736, 8.457, 3.305], [1.987, 5.372, 8.858], [4.384, 6.46, 4.891], [8.99, 4.074, 4.471], [3.789, 6.265, 2.467], [0.623, 2.318, 0.486], [4.435, 6.138, 7.585], [4.55, 10.239, 9.407], [6.664, 2.873, 8.418], [4.345, 1.992, 3.406], [3.101, 7.85, 9.84], [1.102, 8.677, 6.115], [1.711, 6.409, 0.791], [5.834, 8.288, 5.783], [1.361, 5.983, 6.557], [2.488, 0.152, 7.245], [6.349, 6.742, 1.381], [1.702, 8.683, 1.736], [9.78, 6.946, 4.751], [9.849, 4.417, 8.215], [5.049, 1.331, 6.334], [8.829, 2.778, 1.674], [3.522, 4.238, 3.881], [9.838, 10.53, 1.303], [8.328, 7.991, 2.444], [7.986, 1.612, 6.381], [7.143, 3.623, 0.065], [7.208, 6.104, 3.987], [0.745, 2.255, 8.221], [4.161, 10.277, 1.69], [5.188, 3.945, 1.814], [3.501, 8.528, 7.201], [2.328, 1.856, 5.408], [8.452, 1.044, 10.106]], "O": [[0.543, 8.529, 9.714], [1.764, 0.246, 9.75], [6.254, 3.122, 5.27], [8.052, 5.571, 6.454], [5.68, 7.857, 8.997], [3.119, 2.12, 9.294], [9.578, 9.426, 7.752], [1.721, 6.891, 3.89], [10.464, 2.979, 6.302], [2.899, 3.069, 1.738], [0.071, 0.533, 6.148], [8.497, 5.128, 1.648], [0.034, 9.224, 3.519], [8.581, 8.724, 10.009], [0.551, 3.221, 3.008]], "Si": [[2.852, 6.116, 10.111], [1.506, 1.897, 9.692], [6.424, 2.288, 6.767], [5.486, 9.563, 4.566], [9.255, 8.398, 3.87], [7.075, 1.985, 9.883], [8.583, 5.671, 4.927], [3.543, 0.702, 5.895], [8.548, 5.585, 7.986], [3.494, 0.465, 2.964], [0.896, 7.075, 5.308], [1.686, 8.096, 0.166], [9.644, 1.576, 0.709], [0.493, 5.73, 8.076], [5.903, 7.163, 4.417], [8.389, 10.031, 0.366], [3.074, 3.389, 5.268], [10.164, 9.586, 6.258], [5.548, 1.779, 4.579], [9.726, 8.372, 8.945], [2.887, 5.323, 7.355], [5.212, 0.068, 0.537], [9.046, 2.667, 5.502], [7.699, 6.36, 2.335], [6.636, 8.426, 1.899], [0.706, 9.982, 2.255], [4.974, 5.663, 1.358], [8.123, 0.492, 4.936], [4.485, 7.366, 6.37], [4.234, 8.627, 8.869], [1.215, 1.503, 6.699], [9.529, 2.996, 3.225], [1.504, 2.345, 2.014], [3.174, 0.514, 8.933], [5.472, 6.228, 8.939], [2.235, 7.068, 2.324]]}}, "structure_relaxed_by_dft": {"cubic_cell_side_angstrom": 10.563, "positions_angstrom": {"B": [[5.803, 3.06, 0.904], [10.434, 3.228, 7.709], [8.182, 3.917, 1.111], [6.877, 4.079, 9.205], [2.28, 9.189, 6.825], [3.827, 5.628, 3.833], [3.987, 3.32, 2.685]], "N": [[5.727, 1.723, 0.355], [7.026, 5.447, 8.828], [8.773, 9.474, 5.181], [6.742, 9.793, 0.884], [9.181, 1.602, 4.142], [9.694, 6.795, 8.365], [3.864, 10.216, 4.551], [6.544, 0.372, 4.298], [4.502, 5.572, 10.249], [3.226, 3.844, 6.78], [1.755, 0.763, 2.619], [5.735, 8.458, 3.297], [1.97, 5.354, 8.864], [4.385, 6.455, 4.886], [8.985, 4.069, 4.47], [3.797, 6.249, 2.471], [0.624, 2.324, 0.488], [4.413, 6.134, 7.586], [4.558, 10.239, 9.388], [6.652, 2.88, 8.411], [4.351, 1.984, 3.386], [3.098, 7.843, 9.824], [1.101, 8.67, 6.102], [1.735, 6.416, 0.805], [5.838, 8.278, 5.773], [1.354, 5.976, 6.561], [2.484, 0.15, 7.244], [6.35, 6.74, 1.367], [1.713, 8.686, 1.751], [9.774, 6.941, 4.739], [9.827, 4.408, 8.22], [5.047, 1.32, 6.32], [8.821, 2.783, 1.672], [3.53, 4.227, 3.887], [9.839, 10.529, 1.296], [8.325, 7.999, 2.437], [7.977, 1.612, 6.375], [7.138, 3.63, 0.067], [7.21, 6.101, 3.97], [0.729, 2.244, 8.227], [4.148, 10.244, 1.681], [5.207, 3.94, 1.833], [3.498, 8.524, 7.177], [2.322, 1.85, 5.404], [8.442, 1.048, 10.099]], "O": [[0.534, 8.522, 9.742], [1.771, 0.238, 9.754], [6.236, 3.13, 5.275], [8.057, 5.574, 6.448], [5.674, 7.847, 8.982], [3.115, 2.122, 9.289], [9.596, 9.43, 7.761], [1.734, 6.887, 3.894], [10.463, 2.978, 6.303], [2.904, 3.085, 1.728], [0.07, 0.535, 6.145], [8.509, 5.134, 1.651], [0.032, 9.226, 3.515], [8.566, 8.717, 10.005], [0.555, 3.23, 3.009]], "Si": [[2.852, 6.102, 10.104], [1.501, 1.89, 9.692], [6.415, 2.286, 6.765], [5.491, 9.555, 4.561], [9.248, 8.398, 3.87], [7.063, 1.995, 9.883], [8.577, 5.665, 4.917], [3.534, 0.693, 5.889], [8.538, 5.586, 7.988], [3.495, 0.456, 2.954], [0.892, 7.067, 5.303], [1.7, 8.102, 0.178], [9.634, 1.581, 0.706], [0.483, 5.722, 8.08], [5.903, 7.157, 4.402], [8.386, 10.027, 0.369], [3.068, 3.382, 5.266], [10.161, 9.582, 6.258], [5.546, 1.779, 4.566], [9.724, 8.369, 8.952], [2.871, 5.305, 7.358], [5.2, 0.067, 0.535], [9.044, 2.664, 5.499], [7.704, 6.368, 2.319], [6.624, 8.426, 1.885], [0.71, 9.987, 2.257], [4.978, 5.649, 1.357], [8.122, 0.491, 4.931], [4.487, 7.355, 6.364], [4.23, 8.622, 8.852], [1.205, 1.515, 6.692], [9.524, 2.998, 3.222], [1.51, 2.362, 2.01], [3.177, 0.513, 8.922], [5.461, 6.216, 8.934], [2.252, 7.069, 2.332]]}}, "run_times": ["melt and quench on the learned potential PET-MAD-S 1.6, 6 runs (101 to 103 atoms): 6,963 to 10,340 s each on 4 vCPUs (AMD EPYC).", "r²SCAN+rVV10 relaxation in VASP, 6 runs (101 to 103 atoms): 222 to 367 s each on 16 vCPUs (AMD EPYC, Intel Xeon).", "r²SCAN response to a field in VASP, 4 runs (101 to 103 atoms): 646 to 975 s each on 16 vCPUs (AMD EPYC).", "r²SCAN+rVV10 force constants in VASP, 4 runs (101 to 103 atoms): 322 to 712 s each on 16 vCPUs (AMD EPYC, Intel Xeon).", "r²SCAN+rVV10 elastic constants in VASP, 6 runs (101 to 103 atoms): 466 to 764 s each on 16 vCPUs (AMD EPYC, Intel Xeon).", "HSE06 levels in VASP, 4 runs (101 to 103 atoms): 82 to 174 s each on 16 vCPUs (AMD EPYC).", "r²SCAN optical spectrum in VASP, 4 runs (101 to 103 atoms): 489 to 578 s each on 16 vCPUs (AMD EPYC)."]}